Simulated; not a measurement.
{"formula": "AgAl2", "space_group": "P-3m1", "property": "electric field gradients and quadrupole couplings", "method": {"name": "r²SCAN", "program": "dft", "known_error": "In our tests on 74 crystals, 83 quadrupole couplings of various elements lay typically 10% from the measured ones, and within 25% four times in five, though small ones can be far off."}, "notes": ["The gradients are for atoms at rest. Vzz is the tensor's principal value of largest size. A coupling is the size of eQVzz/h, for the isotope's tabulated quadrupole moment Q (Stone, IAEA, INDC(NDS)-0833, 2021)."], "caution": "Some of these results are doubtful; see the notes after them.", "structure": {"cell": {"a": 2.938, "c": 6.57}, "sites": [["Ag", "1a", 0, 0, 0], ["Al", "2d", "1/3", "2/3", 0.3322]], "relaxed_in": "r²SCAN", "starting_structure": "a calculated one from the Alexandria database"}, "values": {"sites": {"Ag": {"Vzz_1e21_V_per_m2": -2.12, "asymmetry": 0.0}, "Al": {"Vzz_1e21_V_per_m2": -1.12, "asymmetry": 0.0, "Vzz_axis": "along c", "isotope": "27Al", "quadrupole_coupling_size_MHz": 3.97, "highest_NQR_line_MHz": 1.19}}}, "ground_state": {"method": "r²SCAN", "program": "dft", "energy_above_hull_meV_per_atom": 4, "magnetic_order": "none"}, "notes_on_the_results": {"notes": ["By Löwdin's projections, Al's p orbital along the axis of Vzz holds 0.85 electrons, and the two across it 0.70 each on average. These counts move charge from anions to cations, so they compare only between sites with like neighbours, and to about 0.03 electron. In our tests an imbalance of under 0.2 electron followed the gradient poorly.", "At Ag, a coarser mesh of k-points may change the gradient by up to a quarter, or by 0.04 × 10²¹ V/m² where it is small."]}, "run_times": {"this_property": ["r²SCAN single point with electric field gradients (3 atoms, 24,548 k-points): 9 s on 16 vCPUs (AMD EPYC).", "r²SCAN single point with electric field gradients (3 atoms, 9,000 k-points): 13 s on 4 vCPUs (AMD EPYC).", "r²SCAN single point (3 atoms, 4,608 k-points): 9 s on 4 vCPUs (AMD EPYC).", "Together these used 3.9 vCPU-minutes."]}}